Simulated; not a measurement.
{"formula": "Mg6NiCu", "space_group": "Amm2", "property": "relaxed structure and formation energy", "method": {"name": "r²SCAN", "program": "dft", "known_error": "On alloys and other crystals with few anions or none in our tests, it missed measured formation enthalpies by 0.05 eV per atom and volumes by 1.5% on average. Its competing phases and elements may have used any of our builds. Put on one zero, their energies agreed within 0.13 meV per atom in nine of ten, but about one magnetic run in fifty ended in another state."}, "notes": ["A learned potential took the relaxation's first steps, and DFT finished it. No distortion of lower symmetry was looked for, except any that an order of spins or orbitals brings, so the crystal may be unstable against one.", "The hull is built from a list of measured and predicted phases of these elements, in the same method. Most of those were relaxed by a learned potential and then loosely by DFT, which in a few left the potential's cell as it was.", "In our tests the cohesive energies of 22 transition metals missed by 0.4 eV per atom on average, and a compound carries its elements' errors in proportion.", "The states at the Fermi level are averaged over about 0.1 eV.", "A label such as Mg1 counts that element's sites, in the structure's order.", "The formation energy is relative to hcp Mg, ferromagnetic fcc Ni and fcc Cu."], "caution": "Some of these results are doubtful; see the notes after them.", "values": {"formation_energy_eV_per_atom": 0.012, "energy_above_hull_meV_per_atom": 97, "cohesive_energy_eV_per_atom": 2.34, "band_gap_eV": 0.0, "states_at_fermi_level_per_eV_per_atom": 0.37, "unenhanced_sommerfeld_coefficient_mJ_per_K2_per_mol_of_atoms": 0.87, "density_g_per_cm3": 3.08, "volume_Å3_per_atom": 18.07, "magnetic_order": "none", "dimensions_of_bonding": 3, "is_polar": true, "nearest_neighbours_Å": {"Mg–Ni": 2.71, "Mg–Cu": 2.73, "Mg–Mg": 2.82}, "neighbours": {"Mg1": "10 Mg at 2.86 to 3.24 Å and 2 Cu at 2.95 Å", "Mg2": "10 Mg at 2.82 to 3.24 Å and 2 Ni at 2.93 Å", "Mg3": "2 Cu at 2.73 Å, 2 Ni at 2.83 and 3.04 Å and 7 Mg at 2.86 to 3.08 Å", "Mg4": "2 Ni at 2.71 Å, 7 Mg at 2.82 to 3.08 Å and 2 Cu at 2.87 and 3.01 Å", "Ni": "10 Mg at 2.71 to 3.04 Å", "Cu": "10 Mg at 2.73 to 3.01 Å"}, "shortest_distances_of_other_pairs_Å": {"Ni–Cu": 3.84}, "lowest_mixture_of_other_formulas": [{"formula": "Mg4NiCu", "space_group": "P6_222", "share_of_atoms": 0.75, "formation_energy_eV_per_atom": -0.113, "structure_is_from": "the Materials Project"}, {"formula": "Mg", "share_of_atoms": 0.25}], "energy_above_that_mixture_meV_per_atom": 97}, "structure": {"cell": {"a": 4.447, "b": 6.96, "c": 9.343}, "sites": [["Mg", "2a", 0, 0, 0], ["Mg", "2b", 0.5, 0, 0.2527], ["Mg", "4d", 0, 0.2163, 0.7395], ["Mg", "4e", 0.5, 0.2107, 0.5108], ["Ni", "2a", 0, 0, 0.4566], ["Cu", "2b", 0.5, 0, 0.7917]], "relaxed_in": "r²SCAN", "before_relaxation": {"source": "a calculated one from the Alexandria database", "space_group": "Amm2", "cell": {"a": 4.347, "b": 7.288, "c": 9.388}, "sites": [["Mg", "2a", 0, 0, 0], ["Mg", "2b", 0.5, 0, 0.2426], ["Mg", "4d", 0, 0.2109, 0.736], ["Mg", "4e", 0.5, 0.205, 0.5045], ["Ni", "2a", 0, 0, 0.4381], ["Cu", "2b", 0.5, 0, 0.7982]]}}, "notes_on_the_results": {"notes": ["Another structure of this formula, one from the Materials Project in space group P-6m2, lies 1 meV per atom above the crystal, which counts as a tie, and has nearly the same volume.", "No lower state came from starting with parallel or opposed spins."]}, "run_times": {"relaxation_and_ground_state": ["The learned potential PET-OMat, first guess at the structure, which DFT may not use (8 atoms): 10 s on 4 vCPUs (Intel Xeon).", "r²SCAN single point, 8 runs: from 15 s (8 atoms, 200 k-points, light settings) to 58 s (16 atoms, 100 k-points, spin-polarised, light settings) on 4 vCPUs (Intel Xeon), summing to 3.3 min.", "r²SCAN single point, 3 runs (16 atoms, spin-polarised, light settings): from 12 s (112 k-points) to 31 s (5×5×5 k-mesh) on 16 vCPUs, summing to 73 s.", "r²SCAN relaxation, 2 runs (8 atoms): 14 s (588 k-points, 6 steps) and 16 s (250 k-points, 4 steps) on 16 vCPUs.", "r²SCAN single point with band energies (8 atoms, 288 k-points, bands at 274 k-points): 13 s on 16 vCPUs (AMD EPYC).", "Together these used 45 vCPU-minutes."]}}